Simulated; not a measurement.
{"formula": "Sc4CS3", "space_group": "Cmmm", "property": "band gap", "method": {"name": "HSE06, without phonons or spin–orbit coupling", "program": "dft", "known_error": "In our tests HSE06 closed several narrow gaps, of up to 0.3 eV, and an optical one of 0.75 eV. A zero can also be false where the real crystal has a lower symmetry."}, "notes": ["The calculation keeps the crystal's symmetry, so it could miss a gap that needs orbitals or charges to order, or atoms to pair."], "structure": {"cell": {"a": 7.284, "b": 10.204, "c": 3.557}, "sites": [["Sc", "4g", 0.2844, 0, 0], ["Sc", "4j", 0, 0.2733, 0.5], ["C", "2c", 0.5, 0, 0.5], ["S", "2d", 0, 0, 0.5], ["S", "4e", 0.25, 0.25, 0]], "relaxed_in": "r²SCAN", "starting_structure": "a calculated one from the Alexandria database"}, "values": {"band_gap_eV": 0.0}, "ground_state": {"method": "r²SCAN", "program": "dft", "energy_above_hull_meV_per_atom": 9, "band_gap_eV": 0.0, "magnetic_order": "none"}, "run_times": {"this_property": ["HSE06 single point with band energies (8 atoms, 128 k-points, bands at 7 k-points): 23 s on 16 vCPUs (AMD EPYC)."]}}